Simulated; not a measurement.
{"formula": "CaAg3Al5", "space_group": "Cmcm", "property": "relaxed structure and formation energy", "method": {"name": "r²SCAN", "program": "dft", "known_error": "On alloys and other crystals with few anions or none in our tests, it missed measured formation enthalpies by 0.05 eV per atom and volumes by 1.5% on average. Its competing phases and elements may have used any of our builds. Put on one zero, their energies agreed within 0.13 meV per atom in nine of ten, but about one magnetic run in fifty ended in another state."}, "notes": ["A learned potential took the relaxation's first steps, and DFT finished it. No distortion of lower symmetry was looked for, except any that an order of spins or orbitals brings, so the crystal may be unstable against one.", "The hull is built from a list of measured and predicted phases of these elements, in the same method. Most of those were relaxed by a learned potential and then loosely by DFT, which in a few left the potential's cell as it was.", "In our tests the cohesive energies of 22 transition metals missed by 0.4 eV per atom on average, and a compound carries its elements' errors in proportion.", "The states at the Fermi level are averaged over about 0.1 eV.", "A label such as Ag1 counts that element's sites, in the structure's order.", "The formation energy is relative to fcc Ca, fcc Ag and fcc Al.", "Our list of phases has no other structure of this formula, so none was compared."], "values": {"formation_energy_eV_per_atom": -0.134, "energy_above_hull_meV_per_atom": 78, "cohesive_energy_eV_per_atom": 3.32, "band_gap_eV": 0.0, "states_at_fermi_level_per_eV_per_atom": 0.25, "unenhanced_sommerfeld_coefficient_mJ_per_K2_per_mol_of_atoms": 0.6, "density_g_per_cm3": 4.7, "volume_Å3_per_atom": 19.57, "magnetic_order": "none", "dimensions_of_bonding": 3, "is_polar": false, "nearest_neighbours_Å": {"Ag–Al": 2.54, "Ca–Ag": 3.26}, "neighbours": {"Ca": "6 Ag (4 at 3.26 and 2 at 3.41 Å) and 4 Al at 3.65 Å", "Ag1": "6 Al (2 at 2.58 and 4 at 2.68 Å) and 2 Ca at 3.41 Å", "Ag2": "7 Al at 2.54 to 2.79 Å and 2 Ca at 3.26 Å", "Al1": "4 Ag at 2.64 Å and 6 Al (2 at 2.70 and 4 at 2.92 Å)", "Al2": "4 Ag (1 at 2.54, 1 at 2.58 and 2 at 2.75 Å) and 5 Al (1 at 2.70, 2 at 2.91 and 2 at 2.95 Å)", "Al3": "4 Ag (1 at 2.64, 2 at 2.68 and 1 at 2.79 Å), 5 Al (1 at 2.69, 2 at 2.91 and 2 at 2.92 Å) and 2 Ca at 3.65 Å"}, "shortest_distances_of_other_pairs_Å": {"Ag–Ag": 3.41}, "lowest_mixture_of_other_formulas": [{"formula": "CaAg2Al3", "space_group": "P6/mmm", "share_of_atoms": 0.556, "formation_energy_eV_per_atom": -0.302, "structure_is_from": "Alexandria"}, {"formula": "CaAg8Al4", "space_group": "I4/mmm", "share_of_atoms": 0.241, "formation_energy_eV_per_atom": -0.183, "structure_is_from": "OQMD"}, {"formula": "Al", "share_of_atoms": 0.204}], "energy_above_that_mixture_meV_per_atom": 78}, "structure": {"cell": {"a": 4.027, "b": 13.291, "c": 13.16}, "sites": [["Ca", "4c", 0, 0.1435, 0.25], ["Ag", "4c", 0, 0.8507, 0.25], ["Ag", "8f", 0, 0.3853, 0.5577], ["Al", "4a", 0, 0, 0], ["Al", "8f", 0, 0.1945, 0.5595], ["Al", "8f", 0, 0.4375, 0.1479]], "relaxed_in": "r²SCAN", "before_relaxation": {"source": "a calculated one from the Alexandria database", "space_group": "Cmcm", "cell": {"a": 4.053, "b": 13.369, "c": 13.276}, "sites": [["Ca", "4c", 0, 0.1393, 0.25], ["Ag", "4c", 0, 0.8469, 0.25], ["Ag", "8f", 0, 0.3852, 0.5608], ["Al", "4a", 0, 0, 0], ["Al", "8f", 0, 0.1939, 0.5584], ["Al", "8f", 0, 0.4353, 0.1479]]}}, "notes_on_the_results": {"notes": ["No lower state came from starting with parallel spins.", "Its electrons could fill whole bands, but these overlap the next by at least 1.96 eV."]}, "run_times": {"relaxation_and_ground_state": ["The learned potential PET-MAD, first guess at the structure, which DFT may not use (18 atoms): 12 s on 4 vCPUs (AMD EPYC).", "r²SCAN single point, 2 runs (18 atoms): 21 s (96 k-points, light settings) and 26 s (24 k-points, spin-polarised) on 4 vCPUs (Intel Xeon).", "r²SCAN single point, 3 runs (18 atoms): from 12 s to 22 s (both of those: 96 k-points, spin-polarised, light settings) on 16 vCPUs (Intel Xeon), summing to 55 s.", "r²SCAN relaxation, 2 runs (18 atoms, 6 steps): 30 s (108 k-points) and 37 s (288 k-points) on 16 vCPUs (Intel Xeon).", "r²SCAN single point with band energies (18 atoms, 180 k-points, bands at 124 k-points): 22 s on 16 vCPUs (Intel Xeon).", "Together these used 42 vCPU-minutes."]}}